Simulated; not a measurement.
{"subject": "Segregation of Ni in place of Ru to the coincidence interface of RuAl(110) with Ti-terminated TiN(111)", "series": ["Guests in place of Ru at the coincidence interface of RuAl(110) with Ti-terminated TiN(111), in which the guest changes", "Ni in place of Ru at the interfaces of RuAl (CsCl type), in which the other material or the faces that meet changes"], "method": "Plane-wave PAW r²SCAN, at a cutoff of 510 eV, with no spin–orbit coupling, zero-point energy or entropy. The periodic cell has 303 sites and one guest for every 1.64 nm² of the interface, 8.9 Å from its images. Its size is fixed, and its second interface, whose atoms are held, is 12.9 Å away across the RuAl. The learned potential PET-MAD proposed forms at the interface from 101 starts. r²SCAN relaxed 14 of those forms, mostly the likeliest to be lowest. The perfect crystal, in a cell of 128 sites, was searched likewise. Throughout, the perfect crystal included, the guest replaces one Ru atom. It may prefer another sort of site, which isn't compared here. A guest beside a vacancy wasn't tried, and a large one may lie lower there. Nor was it tried on the sites of the TiN or inside that, where it may lie lower. Relaxations ran to 0.015 eV/Å, looser than the program's default, on 3 k-points with a Gaussian smearing of 0.25 eV. Each energy is a single point on 17 k-points, at a smearing of 0.15 eV, with a search for lower electronic states, extrapolated to no smearing. In those the program solves a few k-points and interpolates to the rest, which isn't its default, and the search's trials take a coarser mesh. The other cells' meshes are about as dense. The other methods are such single points on r²SCAN's lowest structures, scaled to their own volume of RuAl: PBEsol (480 eV, lengths × 0.9975) and RPBE (480 eV, lengths × 1.0131). Neighbours are an element's atoms up to 1.25 times as far as its nearest. A segregation energy is a form's energy less that of the guest's lowest form in the perfect crystal, so a negative one means that the interface binds it. Whether the guest would dissolve or precipitate isn't tested.", "known_errors": "In our tests on 6 cases at interfaces, twice the area moved the lowest segregation energy by 0.04 eV on average (8% of the mean size, and at most 0.11 eV), and the change in the work of separation by 0.07 eV on average (8% of the mean size, and at most 0.18 eV). Harder searches on other potentials found a form over 0.05 eV lower, in the bulk or at the interface, in none of 20 random cases, and on the faces in 4 of 20. None of those tests had a compound wire or SiO2. ", "lab_check": "Too few measurements could be compared to pass or fail our segregation energies at interfaces. Against the only one, a loosely measured enthalpy at Al's interface with Al₂O₃, r²SCAN bound the guest too weakly, by 57% of the measured size.", "clean_interface": {"method": "r²SCAN", "surface_cells_of_wire_and_partner": [13, 21], "angle_between_their_shortest_lattice_vectors_deg": 11.3, "wire_strain_percent": 0, "partner_principal_strains_percent": [1.7, -1.2], "wire_thickness_A": 12.9, "partner_thickness_A": 9.5, "wire_atoms_in_a_full_layer": 26, "wire_atoms_added_at_the_interface": 0, "wires_outer_layers": [{"atoms": 26, "spacing_from_the_partners_first_layer_A": 2.29}], "pairs_across_the_interface": {"Al-N": {"shortest_A": 3.57}, "Al-Ti": {"shortest_A": 2.63, "within_3.37_A": {"pairs_per_nm2": 20.8, "mean_A": 2.97}}, "Ru-N": {"shortest_A": 3.34}, "Ru-Ti": {"shortest_A": 2.37, "within_3.67_A": {"pairs_per_nm2": 28.1, "mean_A": 2.94}}}, "work_of_separation_J_m2": 4.7, "work_of_parting_one_layer_within_the_wire_J_m2": 4.18, "found_by": "learned potentials' searches over translations and the number of the wire's formula units, with the lowest forms relaxed in r²SCAN. The orientation and termination were chosen, and the interface was kept sharp."}, "in_the_perfect_crystal": [{"form": "in place of Ru", "r²SCAN": {"site_without_the_guest": {"neighbours": "8 Al at a mean 2.58 Å and 6 Ru at a mean 2.98 Å", "Voronoi_volume_A3": 13.3}, "guest_to_neighbours_A": {"Al": [2.59, 2.59, 2.59, 2.59, 2.59, 2.59, 2.59, 2.59], "Ru": [2.95, 2.95, 2.95, 2.95, 2.95, 2.95]}, "guest_Voronoi_volume_A3": 13.2, "largest_move_of_the_host_A": 0.03, "guest_Bader_charge_e": -1.07}}], "at_the_interface": [{"form": "in place of Ru, 3.4 Å from the plane (the tightest site)", "such_places_per_nm2": 0.61, "r²SCAN": {"site_without_the_guest": {"neighbours": "8 Al at a mean 2.55 Å and 6 Ru at a mean 3.01 Å", "Voronoi_volume_A3": 12.9}, "guest_to_neighbours_A": {"Al": [2.43, 2.47, 2.53, 2.56, 2.58, 2.61, 2.61, 2.61], "Ru": [2.83, 2.89, 2.92, 2.94, 3.08, 3.15]}, "guest_Voronoi_volume_A3": 12.8, "largest_move_of_the_host_A": 0.06, "guest_Bader_charge_e": -1.27, "segregation_energy_eV": -0.02}}, {"form": "in place of Ru, 3.4 Å from the plane", "such_places_per_nm2": 0.61, "r²SCAN": {"site_without_the_guest": {"neighbours": "8 Al at a mean 2.55 Å and 6 Ru at a mean 3.01 Å", "Voronoi_volume_A3": 12.9}, "guest_to_neighbours_A": {"Al": [2.41, 2.48, 2.54, 2.56, 2.57, 2.6, 2.6, 2.61], "Ru": [2.85, 2.88, 2.9, 2.94, 3.11, 3.13]}, "guest_Voronoi_volume_A3": 12.8, "largest_move_of_the_host_A": 0.06, "guest_Bader_charge_e": -1.27, "segregation_energy_eV": 0.01}}, {"form": "in place of Ru, 3.3 Å from the plane", "such_places_per_nm2": 0.61, "r²SCAN": {"site_without_the_guest": {"neighbours": "8 Al at a mean 2.57 Å and 6 Ru at a mean 3.01 Å", "Voronoi_volume_A3": 13.2}, "guest_to_neighbours_A": {"Al": [2.5, 2.58, 2.59, 2.59, 2.59, 2.59, 2.6, 2.6], "Ru": [2.86, 2.9, 2.96, 2.96, 2.99, 3.16]}, "guest_Voronoi_volume_A3": 13.1, "largest_move_of_the_host_A": 0.06, "guest_Bader_charge_e": -1.12, "segregation_energy_eV": 0.02}}, {"form": "in place of Ru, 3.2 Å from the plane", "such_places_per_nm2": 0.61, "r²SCAN": {"site_without_the_guest": {"neighbours": "8 Al at a mean 2.58 Å and 6 Ru at a mean 3.01 Å", "Voronoi_volume_A3": 13.3}, "guest_to_neighbours_A": {"Al": [2.5, 2.57, 2.57, 2.58, 2.6, 2.6, 2.61, 2.64], "Ru": [2.89, 2.91, 2.96, 2.98, 3.02, 3.05]}, "guest_Voronoi_volume_A3": 13.2, "largest_move_of_the_host_A": 0.05, "guest_Bader_charge_e": -1.11, "segregation_energy_eV": 0.03}}, {"form": "in place of Ru, 3.2 Å from the plane", "such_places_per_nm2": 0.61, "r²SCAN": {"site_without_the_guest": {"neighbours": "8 Al at a mean 2.58 Å and 6 Ru at a mean 3.02 Å", "Voronoi_volume_A3": 13.3}, "guest_to_neighbours_A": {"Al": [2.48, 2.58, 2.59, 2.59, 2.59, 2.6, 2.6, 2.62], "Ru": [2.86, 2.91, 2.95, 2.97, 3.0, 3.12]}, "guest_Voronoi_volume_A3": 13.2, "largest_move_of_the_host_A": 0.06, "guest_Bader_charge_e": -1.11, "segregation_energy_eV": 0.04}}, {"form": "in place of Ru, 3.2 Å from the plane", "such_places_per_nm2": 0.61, "r²SCAN": {"site_without_the_guest": {"neighbours": "8 Al at a mean 2.57 Å and 6 Ru at a mean 3.02 Å", "Voronoi_volume_A3": 13.3}, "guest_to_neighbours_A": {"Al": [2.53, 2.55, 2.57, 2.58, 2.58, 2.59, 2.62, 2.63], "Ru": [2.88, 2.93, 2.94, 2.98, 2.98, 3.17]}, "guest_Voronoi_volume_A3": 13.2, "largest_move_of_the_host_A": 0.07, "guest_Bader_charge_e": -1.13, "segregation_energy_eV": 0.06}}, {"form": "in place of Ru, 0.9 Å from the plane (the roomiest site)", "such_places_per_nm2": 0.61, "r²SCAN": {"site_without_the_guest": {"neighbours": "2 Ti at a mean 2.58 Å, 6 Al at a mean 2.65 Å and 4 Ru at a mean 3.11 Å", "Voronoi_volume_A3": 14.6}, "guest_to_neighbours_A": {"Al": [2.5, 2.52, 2.62, 2.65, 2.66, 2.73], "Ti": [2.59, 2.77], "Ru": [2.96, 3.04, 3.07, 3.07]}, "guest_Voronoi_volume_A3": 14.4, "largest_move_of_the_host_A": 0.05, "guest_Bader_charge_e": -1.34, "segregation_energy_eV": 0.52}}], "lowest_form": {"segregation_energy_eV": {"r²SCAN": -0.02, "PBEsol": -0.04, "RPBE": -0.02}, "agreement": "In r²SCAN, PBEsol and RPBE the value is within 0.05 eV of zero."}, "structure": {"about": "The lowest form at the interface, relaxed in r²SCAN, in Å, from the guest outwards. The interface is normal to z.", "cell": [[-2.983, 8.436, 0.0], [-17.896, -4.218, 0.0], [0.049, 0.296, 22.402]], "atoms": "Ni 0.00 0.00 0.00; Al -1.48 -0.02 1.93; Al 1.37 0.11 2.05; Al 1.51 -0.03 -2.02; Al -1.48 -0.05 -2.08; Al 1.44 2.13 0.16; Al -1.54 2.10 0.10; Al 1.49 -2.13 0.16; Al -1.45 -2.17 0.08; Ru 0.00 2.05 -1.95; Ru 0.02 -2.13 -1.96; Ru 2.92 0.01 0.15; Ru -2.94 -0.07 0.02; Ru 0.05 -2.00 2.34; Ru -0.21 2.11 2.33; Ru 2.98 2.08 -1.90; Ru 0.03 -0.06 -4.13; Ru -2.98 2.06 -1.99; Ru 2.98 -2.14 -1.91; Ru -2.96 -2.17 -1.99; Ru -0.03 4.20 0.17; Ru -2.76 -2.19 2.30; Ru 0.00 -4.25 0.12; Ru 2.78 2.14 2.43; Ru 2.94 -2.02 2.49; Ru -3.07 1.97 2.38; Al 1.52 2.05 -4.04; Ti -1.44 -0.03 4.56; Al -1.47 2.05 -4.09; Al 1.48 4.18 -1.94; Al -4.38 -0.19 2.06; Al 1.51 -2.17 -4.06; Al -1.49 4.18 -2.00; Al -1.47 -2.16 -4.10; Al 4.47 -0.03 -1.92; Al -4.47 2.04 0.14; Ti 1.59 -0.71 4.60; Al 4.44 2.10 0.25; Al -4.47 -0.06 -2.05; Al 4.44 -2.10 0.25; Al 1.39 -4.19 2.18; Al -4.41 -2.21 0.13; Al -1.47 -4.27 -2.02; Al 4.43 0.09 2.23; Al 1.35 4.26 2.24; Al -1.42 -4.30 2.14; Ru 3.01 -0.06 -4.08; Ti 0.65 2.18 4.55; Ru -2.98 -0.05 -4.15; Ru 2.94 4.22 0.20; Ru -2.95 -4.31 0.13; Ti -0.48 -2.85 4.53; N 0.24 0.49 5.68; Ru 0.02 4.15 -4.08; Ti -2.37 2.76 4.56; Ru -5.92 -0.11 0.13; Ru 0.02 -4.27 -4.13; Ru 5.95 -0.01 0.24; Ti 3.61 1.58 4.62; Ti -3.55 -2.25 4.53; N -1.81 -1.71 5.69; Ti 2.57 -3.46 4.57; N 1.22 -2.34 5.72; Al 4.49 2.06 -3.99; Al 4.47 -2.17 -3.97; Al -4.47 2.07 -4.09; Al 4.47 4.18 -1.90; Al -4.47 -2.15 -4.07; Al -1.46 -0.07 -6.26; Al 1.54 -0.10 -6.24; N -2.76 1.10 5.71; Ti -4.47 0.63 4.61; Al 4.35 4.23 2.24; Al -4.45 -4.27 -1.98; Ru 3.00 4.16 -4.02; Ru 0.06 2.02 -6.20; Al -4.32 -4.37 2.19; N 3.21 -0.12 5.74; Ru -5.95 2.05 -1.95; Ru 5.97 2.07 -1.86; Ti 4.53 -1.32 4.60; Ru 5.96 -2.14 -1.85; Ru 0.02 -2.19 -6.23; Ru -5.95 -2.18 -1.93; Ru -2.97 -4.25 -4.12; Ru -5.75 -2.29 2.41; N -0.73 3.28 5.74; Ru -5.93 1.95 2.45; Ru 5.92 -2.07 2.49; N 2.26 2.70 5.80; Ru 5.94 2.15 2.52; Ti 2.61 4.37 4.67; Ti -0.12 -1.19 6.91; Ru 3.03 2.02 -6.15; Ti -1.09 1.60 6.90; Ru -2.95 2.05 -6.21; Ru 5.97 -0.05 -4.00; Ru 3.02 -2.22 -6.15; Ru -3.00 -2.13 -6.22; Ru -5.97 -0.03 -4.10; Ti 1.88 1.02 6.94; Ti -2.46 -5.07 4.58; Ru 5.95 4.18 0.22; Ru -5.91 -4.32 0.17; N -0.77 -4.55 5.70; Al 1.56 4.11 -6.15; N -4.81 -1.08 5.73; Ti -3.12 -0.58 6.91; Al 4.49 -0.08 -6.15; Al -1.44 4.12 -6.24; Al -7.41 2.00 0.22; Al -7.37 -0.19 2.19; Al -7.44 -0.06 -1.95; Al -4.49 -0.01 -6.25; Al 7.46 -0.04 -1.88; Al -1.48 -4.26 -6.26; N 4.22 -2.94 5.76; Al -7.40 -2.21 0.23; Ti 2.88 -1.80 6.95; Al 7.45 -2.13 0.27; Al 7.47 2.05 0.27; Al 7.52 -0.06 2.26; N -3.81 -3.92 5.70; Ti -2.13 -3.39 6.89; Ti 0.89 3.84 6.97; Ti 0.87 -3.99 6.92; Ti 6.50 0.94 4.64; N 5.22 2.11 5.83; Ti -6.49 -1.65 4.59; Ti 5.57 3.77 4.65; N -1.45 -0.05 8.15; Ru 5.99 4.18 -4.00; N -5.76 1.72 5.77; Ti -4.08 2.23 6.92; N 1.53 -0.65 8.18; Ru -5.96 -4.24 -4.06; N 0.54 2.16 8.18; Ti -5.52 -4.45 4.65; Ru 0.06 -0.13 -8.48; N 6.17 -0.72 5.81; Ti 4.84 0.42 6.99; Al -1.35 2.00 -8.23; Al 1.67 1.98 -8.23; Ti 3.88 3.24 7.01; N -0.45 -2.86 8.15; Al 4.54 4.15 -6.09; Al -1.53 -2.14 -8.25; Al 1.54 -2.30 -8.22; N 4.21 4.92 5.79; Al 7.47 -2.16 -3.91; Al 7.47 2.07 -3.97; Al -7.45 2.08 -4.03; Al -7.46 -2.14 -4.01; Al -4.51 -4.21 -6.22; Al 7.48 4.17 -1.90; Ru 5.99 -2.20 -6.02; Al -7.43 -4.27 -1.91; Ru 5.98 2.06 -6.11; Al -7.30 -4.38 2.24; Al 7.45 4.15 2.22; Ti -7.45 1.26 4.60; Ru -6.00 -2.10 -6.16; Ru -5.98 2.11 -6.19; Ru -8.91 -0.09 0.20; N -2.44 2.76 8.16; Ti 7.48 -1.86 4.58; Ru -2.98 -0.02 -8.46; Ru 8.99 -0.07 0.23; Ru 3.04 -0.19 -8.48; Ti -5.11 -2.78 6.93; N 3.52 1.56 8.23; N -3.43 -2.26 8.17; N 2.52 -3.46 8.18; Ti -6.12 0.04 6.95; N -4.43 0.55 8.17; Ru -8.92 2.05 -1.88; Ru 0.21 4.07 -8.43; Ru -8.93 -2.17 -1.87; Ru 8.96 -2.16 -1.84; Ru -8.87 1.92 2.47; Ti 5.86 -2.39 6.98; Ti 0.19 0.50 9.43; Ru -8.84 -2.24 2.52; N 4.52 -1.24 8.23; N -6.82 -3.30 5.76; Ru 8.97 -2.18 2.47; Ru 0.04 -4.35 -8.51; Al 4.59 -2.32 -8.06; Al -4.45 2.08 -8.21; Al 4.60 1.99 -8.16; Al 7.43 -0.04 -6.07; Al -4.60 -2.03 -8.23; N 2.52 4.39 8.23; N -7.78 -0.47 5.76; Ti -1.76 -1.72 9.39; Al -7.48 0.01 -6.21; Ti 1.21 -2.31 9.42; Ru 8.95 -0.03 -4.00; Ru -8.94 -0.03 -4.04; Ru 3.23 4.11 -8.34; Ti -2.77 1.09 9.44; Ru -3.07 -4.18 -8.50; Ti 3.17 -0.09 9.46; Ti -0.82 3.30 9.40; Ti 2.18 2.71 9.44; N 8.14 1.51 5.80; Ti 6.84 2.64 7.01; Ti 8.50 3.18 4.61; N 7.17 4.34 5.78; Ru 5.91 -0.19 -8.37; Ti -7.07 2.86 6.95; N -5.42 3.37 8.18; Ru -6.01 0.09 -8.46; Ti -0.80 -4.53 9.40; Ti 9.39 0.36 4.63; Ti 7.81 -0.17 7.02; Al 7.48 4.20 -6.13; Al -7.43 -6.36 -3.94; N -6.42 -1.65 8.20; N 6.50 0.97 8.26; Al -7.49 -4.21 -6.13; Al -10.40 2.03 0.26; Ti 5.84 5.45 6.97; Ti -4.76 -1.13 9.41; N 5.51 3.79 8.25; Ti 7.47 6.05 4.57; N -0.12 -1.17 10.60; Ti -1.49 -0.33 -10.57; Ti 1.47 -0.87 -10.59; Ti 4.16 -2.91 9.47; N -8.77 2.33 5.81; N -5.43 -4.46 8.21; N -1.15 1.63 10.63; Ti 0.40 1.88 -10.66; N 1.83 1.05 10.65; Ti -3.76 -3.93 9.44; Ti -8.09 -2.18 6.97; N 9.13 -1.30 5.82; Ru 8.97 -2.13 -6.01; Ti 5.18 2.10 9.49; N -3.09 -0.59 10.59; Ru -8.96 2.13 -6.11; Ru -8.96 -2.12 -6.12; Ti -0.50 -3.13 -10.63; N -7.42 1.16 8.20; Al 7.49 -2.17 -7.94; Ti -7.10 -4.98 7.00; Ti 3.43 1.28 -10.56; N 2.84 -1.77 10.66; Ti -5.75 1.67 9.45; Al 7.40 2.10 -8.13; Ru -6.15 -4.13 -8.41; Ru 6.10 4.27 -8.38; Ti -2.56 2.48 -10.64; N 7.50 -1.84 8.25; N 0.80 3.85 10.61; Al -7.52 2.20 -8.19; Ti 6.17 -0.71 9.49; N -2.09 -3.41 10.61; Al -7.58 -2.05 -8.18; N 0.82 -4.00 10.59; Ti -3.39 -2.55 -10.62; Ti -4.46 0.20 -10.56; Ti -9.09 0.66 6.96; Ti 4.15 4.94 9.51; Ti 2.39 -3.77 -10.61; Ti 2.36 4.07 -10.54; Ti 4.42 -1.47 -10.60; N -4.11 2.20 10.64; N 4.83 0.45 10.69; N 3.79 3.26 10.66; Ru 8.76 0.00 -8.30; Ti -6.74 -3.33 9.48; N -5.04 -2.81 10.65; N -6.07 -0.01 10.61; N 8.49 3.18 8.23; Ti -7.76 -0.53 9.46; Ru -8.95 0.07 -8.44; Ti -5.48 3.07 -10.60; Ti 5.39 3.48 -10.54; Ti 6.50 0.65 -10.54; N 5.80 -2.38 10.72; Ti -6.38 -1.96 -10.64; N 9.48 0.37 8.24; Ti 7.15 4.31 9.49; Ti 8.18 1.50 9.52; N 7.49 5.99 8.24; Al -7.50 -6.23 -8.05; Ti -5.41 -4.76 -10.58; Ti -7.44 0.77 -10.59; N 6.82 2.65 10.70; Ti -8.72 2.28 9.46; N -7.05 2.79 10.65; Ti 7.43 -2.16 -10.56; Ti 9.17 -1.31 9.49; N 7.86 -0.18 10.71; N 5.83 5.44 10.70; N -8.04 -2.19 10.70; N -7.04 -5.04 10.68; Ti 8.45 2.88 -10.57; N -9.07 0.60 10.64; Ti 7.48 5.61 -10.61; Ti 9.55 0.06 -10.53"}, "run_times": ["relaxations with the learned potential PET-MAD, which propose the guest's sites, 2 runs (128 to 303 atoms): 53 to 496 s each on 16 vCPUs (AMD EPYC).", "r²SCAN relaxation, 2 runs (128 atoms): 128 to 1,177 s each on 8 vCPUs (AMD EPYC, Intel Xeon).", "r²SCAN single point, with a search for lower electronic states, in the DFT code, 2 runs (128 to 303 atoms): 37 to 88 s each on one H200.", "r²SCAN single point, with a search for lower electronic states, in the DFT code (128 atoms): 313 s on 16 vCPUs (Intel Xeon).", "PBEsol stresses of the perfect crystal, for its lattice, in the DFT code (2 atoms): 5 s on 16 vCPUs (AMD EPYC).", "PBEsol single point, with a search for lower electronic states, in the DFT code (128 atoms): 113 s on 16 vCPUs (AMD EPYC).", "PBEsol single point, with a search for lower electronic states, in the DFT code, 2 runs (128 to 303 atoms): 22 to 44 s each on one H200.", "RPBE stresses of the perfect crystal, for its lattice, in the DFT code (2 atoms): 5 s on 16 vCPUs (AMD EPYC).", "RPBE single point, with a search for lower electronic states, in the DFT code (128 atoms): 137 s on 16 vCPUs (AMD EPYC).", "RPBE single point, with a search for lower electronic states, in the DFT code, 3 runs (128 to 303 atoms): 24 to 48 s each on one H100.", "r²SCAN relaxation (303 atoms): 16 s on one H200.", "r²SCAN relaxation, 7 runs (303 atoms): 395 to 2,094 s each on 32 vCPUs (AMD EPYC, Intel Xeon).", "r²SCAN relaxation, 8 runs (303 atoms): 17 to 34 s each on one H100.", "r²SCAN single point, with a search for lower electronic states, in the DFT code, 7 runs (303 atoms): 63 to 74 s each on one H100.", "PBEsol single point, with a search for lower electronic states, in the DFT code (303 atoms): 48 s on one H100."]}